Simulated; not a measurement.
{"formula": "K2CaZr(C2O4)4·8H2O", "space_group": "I-4", "property": "orbital make-up of the electronic states", "method": {"name": "r²SCAN+rVV10, with Löwdin's projections of the states", "program": "our DFT code", "known_error": "In our tests on 61 crystals, our DFT code and VASP agreed within 0.05 eV on a centre and 1 point on a share nine times in ten, but another choice of orbitals often changes a share by 10 to 60% of itself, and typically moves a centre by 0.1 eV, or by 0.3 for an early metal's d and 0.7 for a metal's p."}, "notes": ["Our DFT code projects the states on free atoms' orbitals, made orthogonal by Löwdin's method, and our own script averages over energy, so counts and shares are approximate.", "A shell's centre is the mean energy of the middle 80% of its filled states, over all its element's atoms, and its marks are the means around their 10% and 90% points. Its count includes its share of the bonds, so a formally empty shell has one too.", "Energies are from the valence-band top, and states are counted down to −12 eV, or −17 for K 3p. A shell may have gaps between its marks, so its centre is a mean and needn't be a level. Weight in a distant band can pull a mark far out, and the centre too.", "The shares of the highest filled and the lowest empty state are means over any states that are degenerate with them. Those within 0.3 eV can differ, since a flatter band nearby can outweigh that state.", "The rest of the states lies in shells that aren't named, such as most elements' outer s, or in no orbital, as between the atoms. Most metals' empty p shells aren't projected on, so their neighbours' counts and shares take in part of that weight.", "The empty d shell of Ca is projected on for the shares, and not for the counts.", "The d shell of Ca is wide enough to take in part of the neighbours' states, so its weight in the filled states can be too high.", "The remaining notes are on the crystal's structure and ground state.", "The gap in r²SCAN+rVV10 is typically 20 to 30% too narrow, by our tests."], "caution": "Some of these results are doubtful; see the notes after them.", "structure": {"cell": {"a": 11.294, "c": 8.66}, "sites": [["K", "2a", 0, 0, 0], ["K", "2c", 0, 0.5, 0.25], ["Ca", "2b", 0, 0, 0.5], ["Zr", "2d", 0, 0.5, 0.75], ["H", "8g", 0.0911, 0.2459, 0.2624], ["H", "8g", 0.0917, 0.7413, 0.9906], ["H", "8g", 0.1684, 0.7499, 0.1394], ["H", "8g", 0.1678, 0.2509, 0.1123], ["C", "8g", 0.0015, 0.2782, 0.5465], ["C", "8g", 0.0072, 0.7685, 0.7122], ["O", "8g", 0.0035, 0.2062, 0.4386], ["O", "8g", 0.005, 0.687, 0.8154], ["O", "8g", 0.0066, 0.3899, 0.5367], ["O", "8g", 0.016, 0.8755, 0.7341], ["O", "8g", 0.1469, 0.2951, 0.2057], ["O", "8g", 0.1478, 0.792, 0.044]], "relaxed_in": "r²SCAN+rVV10", "starting_structure": "a measured one from the Crystallography Open Database"}, "values": {"filled_shells": {"K 3p": {"electrons_per_atom": 6.0, "centre_eV": -10.18, "lower_mark_eV": -10.5, "upper_mark_eV": -10.0}, "Zr 4d": {"electrons_per_atom": 1.7, "centre_eV": -4.21, "lower_mark_eV": -7.4, "upper_mark_eV": -1.0}, "H 1s": {"electrons_per_atom": 0.4, "centre_eV": -6.07, "lower_mark_eV": -6.9, "upper_mark_eV": -3.1}, "C 2p": {"electrons_per_atom": 1.9, "centre_eV": -6.22, "lower_mark_eV": -10.6, "upper_mark_eV": -2.6}, "O 2p": {"electrons_per_atom": 4.8, "centre_eV": -3.01, "lower_mark_eV": -6.8, "upper_mark_eV": -0.5}}, "shares_within_0.3_eV_of_the_valence_band_top_percent": {"O 2p": 82, "C 2p": 9, "Ca 3d": 1, "the rest": 8}, "shares_within_0.3_eV_of_the_conduction_band_bottom_percent": {"C 2p": 38, "O 2p": 30, "Zr 4d": 29, "Ca 3d": 1, "the rest": 2}, "shares_of_the_highest_filled_state_percent": {"O 2p": 82, "C 2p": 9, "the rest": 8}, "shares_of_the_lowest_empty_state_percent": {"C 2p": 40, "Zr 4d": 29, "O 2p": 28, "Ca 3d": 2, "the rest": 2}}, "ground_state": {"method": "r²SCAN+rVV10", "program": "our DFT code", "energy_above_hull_meV_per_atom": 35, "magnetic_order": "none"}, "notes_on_the_results": {"notes": ["What a shell has below the lowest energy that is counted, as in the 2s bands of N, O and F, is left out, so its count can be short. That limit may run through a band here, so the marks and centres of C 2p may depend on it.", "The highest energy at which K 3p holds most of the states is −9.93 eV, and the next band begins 2.25 eV above that."]}, "run_times": {"this_property": ["Our DFT code, r²SCAN+rVV10 single point with density of states, 2 runs (52 atoms, 4×4×4 k-mesh, 8×8×8 k-mesh for the density of states): 2.4 to 2.8 min each on 16 vCPUs (AMD EPYC).", "Of these, the runs added for the analysis of the shells (methods run: r²SCAN+rVV10) used 39 vCPU-minutes.", "Of these, the runs added for the analysis of the band edges (methods run: r²SCAN+rVV10) used 44 vCPU-minutes.", "A calculation may also rest on runs that weren't added for it."]}}